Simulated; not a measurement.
{"material": "amorphous SiO₂/largely crystalline HfO₂ with an oxide layer of 50% Yb and 50% Zr, at 3.6×10¹⁴ cations/cm²", "family": "thinner and thicker dipole layers between amorphous silica and largely crystalline hafnia", "design": {"dopant": "Zr", "codopant": "Yb", "share": 50, "cations": 4}, "added_cations_1e14_per_cm2": {"Yb": 1.81, "Zr": 1.81}, "method": "Learned potentials made this structure. NEP89 quenched the two films, and PET-MAD relaxed them, and then, with every mass set to 25 u, melted the middle of the stack at 5000 K, held it at 3200 K for 4.5 ps, cooled it to 1400 K in 9 ps and then to 100 K, and relaxed it. r²SCAN in VASP at 420 eV (PAW, Γ point, dipole correction) then relaxed it for up to 12 steps, towards 0.12 eV/Å. Atoms tagged 0 stayed where the potentials put them, and those tagged 2 moved as one body. A threshold shift is the vacuum step of a blank, which is the same stack with a layer of HfO₂, less this stack's. The learned potential is poor for open 4f shells, so it melted Lu in place of Yb, and only the DFT relaxation tells the two apart. There Yb is trivalent, with its 4f electrons held in the core, so their levels are left out of the gap. Our DFT code has no PAW file of Eu, Gd or Yb with 4f in the core, so VASP calculated these cells. The undoped ones are our DFT code's. The blank's layer has as many cations as this one. What HSE06 adds to the blank is taken from a blank with eight. No cell was tested for whether bonds still join the silica to the hafnia.", "check_against_measurements": "At this dose the method failed its check. With La, Al and Y, mean shifts from the blank were 0.165 V off, where predicting no shift gives 0.166, though the three came out in the measured order. From the stack with no layer, which wasn't the check's zero, they were 0.05 V off. The measured values were interpolated or scaled from other doses, and the other elements and quantities are unchecked at this one. No measured shift was compared for Yb. No measured shift was compared for Zr.", "limits": "There is no silicon channel, gate metal or fixed charge, and the layer was put at the interface by hand. The potentials have no explicit long-range electrostatics. PET-MAD's energies favour large dipoles more than r²SCAN's do, so it probably exaggerates differences between layers. The slab's free faces can set its gap. The melt's height is fixed by an assumed volume for each oxide, which the added thickness mostly repeats.", "note": "This is one small glass. Its step scatters from glass to glass by 0.6 to 1.2 V, depending on the layer, so only the mean of many is a prediction. A state's shares are of its weight inside VASP's PAW spheres, and another division would give other shares.", "zero_of_the_shifts": "The blank only adds HfO₂ to HfO₂, which should shift nothing, yet its vacuum step lies 0.21 ± 0.05 V from that of the stack with no layer, for an unknown cause. So the zero of these shifts is unsure by about that much, and those from the blank were mostly more negative than the measured ones. This layer's mean shift is negative from the blank and positive from the stack with no layer, so the calculation doesn't show which way it moves a threshold.", "threshold_shift_of_all_cells_V": {"mean": -0.121, "standard_error": 0.069, "cells": 128, "mean_from_the_stack_with_no_layer": 0.092}, "r2SCAN": {"vacuum_step_hafnia_less_silica_eV": -0.851, "slab_gap_eV": 3.874, "highest_filled_state_shares": {"Si": 0.01, "O": 0.94, "Hf": 0.01, "Zr": 0.0, "Yb": 0.03}, "lowest_empty_state_shares": {"Si": 0.0, "O": 0.16, "Hf": 0.84, "Zr": 0.0, "Yb": 0.0}, "threshold_shift_V": -0.216, "largest_force_left_eV_per_angstrom": 0.082, "dopants": {"Yb": {"effective_coordination_number": 5.87, "oxygen_bond_angstrom": 2.233, "share_of_its_oxygens_on_Si": 0.7, "share_of_its_oxygens_on_Hf": 0.4}, "Zr": {"effective_coordination_number": 4.96, "oxygen_bond_angstrom": 2.079, "share_of_its_oxygens_on_Si": 0.45, "share_of_its_oxygens_on_Hf": 0.64}}, "Si_O_Si_bridges": 41, "oxygens_on_one_Si": 14, "O_O_bonds": 0}, "structure_from_the_learned_potentials": {"cell_angstrom": [10.5, 10.5, 28.0], "elements": "Si Si Si O O Si O Si O O O O O Si O Si O Si O O O Si O O Si O O O O O Si Si Si O Si Si O Si O O O O Si O Si O O O O O Si Si O O O Si Si O O O Si O O Si O O O O O O O O Hf O O O Hf O O O O O O O O O O O Hf Hf O O O O Hf O Hf Hf Hf Hf Hf O O O O Hf O Hf O Hf Hf O O O O Hf O O Hf O Hf Hf Hf O O Hf Hf O Hf Hf O O O O Hf O O O O O O O O O Zr O O O O Zr Yb Yb O O O", "tags": "10000010011110101010001000001111110011000001101000111111111011110110100012221221221222211111122111212121121212221121112221122111221221211122122111111111111", "positions_angstrom": [[5.884, 3.579, 12.244], [4.351, 6.326, 8.957], [2.448, 8.462, 8.108], [2.838, 4.144, 6.268], [7.627, 9.33, 5.41], [5.653, 1.527, 7.858], [5.356, 0.561, 9.104], [7.677, 0.293, 6.105], [6.146, 0.677, 6.538], [5.314, 0.171, 14.357], [9.627, 9.172, 9.407], [3.897, 6.251, 10.511], [8.432, 9.839, 14.355], [7.079, 5.138, 6.211], [8.671, 9.908, 11.738], [1.261, 4.443, 6.518], [2.078, 2.884, 9.98], [0.442, 7.311, 6.459], [4.238, 9.025, 10.779], [1.574, 8.473, 6.725], [0.241, 3.421, 5.717], [9.214, 2.897, 6.033], [0.386, 9.4, 16.585], [8.537, 1.519, 5.374], [8.112, 7.9, 6.04], [5.745, 7.101, 8.799], [7.882, 7.853, 7.661], [10.353, 6.924, 7.91], [1.602, 5.18, 10.805], [0.587, 0.24, 11.1], [10.466, 7.802, 9.292], [9.618, 10.365, 10.511], [4.229, 9.502, 14.507], [8.626, 7.547, 12.746], [7.291, 6.694, 8.65], [4.309, 4.074, 6.947], [5.986, 2.457, 13.412], [9.128, 9.14, 13.111], [3.362, 9.729, 8.456], [4.557, 2.524, 7.259], [8.149, 4.062, 5.649], [8.451, 0.153, 7.523], [8.473, 1.536, 8.391], [4.873, 8.036, 14.15], [4.18, 10.237, 9.776], [7.405, 5.312, 7.802], [1.501, 8.328, 9.437], [3.285, 7.091, 8.023], [7.002, 2.208, 8.461], [9.685, 7.836, 5.606], [5.87, 1.634, 14.787], [8.841, 6.598, 11.412], [10.19, 6.972, 10.638], [1.995, 7.355, 12.194], [8.952, 5.19, 12.265], [8.92, 3.648, 11.517], [3.104, 2.37, 11.16], [9.007, 1.196, 9.857], [5.708, 10.42, 17.201], [4.376, 4.826, 8.381], [2.731, 6.03, 11.659], [7.788, 6.567, 10.192], [5.853, 5.023, 12.942], [1.012, 4.099, 9.758], [0.984, 4.418, 8.138], [3.333, 0.82, 10.681], [7.31, 1.61, 15.562], [9.368, 2.627, 7.631], [9.926, 3.861, 10.229], [7.318, 6.586, 5.476], [1.026, 5.926, 5.88], [5.529, 4.662, 6.021], [0.552, 1.336, 12.93], [3.807, 6.318, 20.803], [6.294, 1.071, 22.562], [3.807, 9.817, 20.805], [8.754, 2.656, 18.642], [6.336, 6.318, 20.606], [1.089, 6.314, 20.627], [7.108, 3.837, 17.867], [6.293, 4.569, 22.56], [3.494, 1.064, 22.623], [4.486, 1.176, 19.001], [8.734, 8.065, 22.626], [1.048, 4.564, 22.583], [6.294, 8.074, 22.556], [9.063, 2.811, 20.811], [2.249, 2.242, 12.542], [6.905, 9.556, 18.483], [3.889, 9.856, 17.928], [8.789, 5.74, 16.716], [2.261, 0.812, 18.13], [4.72, 5.959, 16.711], [6.336, 9.825, 20.602], [2.345, 6.315, 22.206], [4.939, 2.352, 15.926], [9.444, 7.738, 17.176], [8.844, 5.896, 14.551], [10.181, 1.062, 21.106], [0.042, 4.491, 16.932], [7.586, 9.816, 22.19], [0.687, 6.443, 17.25], [1.09, 9.816, 20.625], [6.838, 5.893, 15.179], [4.464, 3.665, 18.54], [2.345, 2.813, 22.206], [0.245, 9.353, 13.196], [10.178, 4.562, 21.108], [7.423, 7.534, 17.889], [7.586, 6.315, 22.193], [2.345, 9.815, 22.207], [9.063, 9.813, 20.809], [2.451, 8.374, 18.178], [9.896, 4.315, 18.924], [6.338, 2.814, 20.603], [2.765, 2.708, 18.831], [10.147, 8.282, 18.984], [10.133, 1.037, 19.028], [7.586, 2.812, 22.192], [3.494, 8.065, 22.622], [4.925, 4.567, 21.087], [5.769, 2.232, 17.744], [6.699, 5.765, 17.186], [1.091, 2.809, 20.624], [3.809, 2.816, 20.807], [0.772, 9.911, 18.48], [2.692, 6.488, 17.341], [2.647, 6.817, 15.443], [4.924, 8.069, 21.084], [4.926, 1.067, 21.086], [9.598, 2.566, 12.486], [1.05, 8.066, 22.583], [8.732, 4.562, 22.624], [9.62, 2.566, 16.882], [10.179, 8.065, 21.108], [2.873, 9.737, 13.609], [8.518, 9.683, 17.204], [5.088, 8.522, 18.891], [1.05, 1.066, 22.583], [8.736, 1.061, 22.625], [1.996, 4.179, 17.647], [9.064, 6.314, 20.814], [3.492, 4.566, 22.621], [7.357, 1.184, 18.636], [9.037, 0.617, 15.812], [0.203, 1.086, 14.799], [4.54, 3.148, 11.338], [3.344, 5.416, 13.031], [7.307, 3.44, 11.345], [4.693, 6.097, 14.381], [2.29, 9.264, 11.627], [1.409, 8.538, 14.89], [9.812, 7.511, 15.095], [3.496, 9.466, 15.972], [10.215, 4.602, 14.931]]}, "structure_after_r2SCAN": {"cell_angstrom": [10.5, 10.5, 28.0], "elements": "Si Si Si O O Si O Si O O O O O Si O Si O Si O O O Si O O Si O O O O O Si Si Si O Si Si O Si O O O O Si O Si O O O O O Si Si O O O Si Si O O O Si O O Si O O O O O O O O Hf O O O Hf O O O O O O O O O O O Hf Hf O O O O Hf O Hf Hf Hf Hf Hf O O O O Hf O Hf O Hf Hf O O O O Hf O O Hf O Hf Hf Hf O O Hf Hf O Hf Hf O O O O Hf O O O O O O O O O Zr O O O O Zr Yb Yb O O O", "tags": "10000010011110101010001000001111110011000001101000111111111011110110100012221221221222211111122111212121121212221121112221122111221221211122122111111111111", "positions_angstrom": [[5.964, 3.364, 12.084], [4.351, 6.326, 8.957], [2.448, 8.462, 8.108], [2.838, 4.144, 6.268], [7.627, 9.33, 5.41], [5.653, 1.527, 7.858], [5.356, 0.548, 9.099], [7.677, 0.293, 6.105], [6.146, 0.677, 6.538], [5.469, -0.144, 14.036], [9.642, 9.138, 9.428], [3.898, 6.214, 10.499], [8.512, 9.529, 14.334], [7.079, 5.138, 6.211], [8.684, 9.864, 11.75], [1.261, 4.443, 6.518], [2.139, 2.802, 9.902], [0.442, 7.311, 6.459], [4.25, 8.927, 10.724], [1.574, 8.473, 6.725], [0.241, 3.421, 5.717], [9.214, 2.897, 6.033], [0.761, 8.834, 16.324], [8.537, 1.519, 5.374], [8.112, 7.9, 6.04], [5.745, 7.101, 8.799], [7.882, 7.853, 7.661], [10.353, 6.924, 7.91], [1.637, 5.078, 10.805], [0.59, 0.229, 11.114], [10.467, 7.763, 9.302], [9.615, 10.338, 10.528], [4.406, 9.174, 14.288], [8.584, 7.415, 12.651], [7.291, 6.694, 8.65], [4.309, 4.074, 6.947], [6.087, 2.205, 13.214], [9.179, 8.942, 13.024], [3.362, 9.729, 8.456], [4.557, 2.524, 7.259], [8.149, 4.062, 5.649], [8.451, 0.153, 7.523], [8.473, 1.536, 8.391], [5.056, 7.723, 13.886], [4.206, 10.182, 9.777], [7.405, 5.312, 7.802], [1.506, 8.29, 9.444], [3.285, 7.091, 8.023], [7.002, 2.208, 8.461], [9.685, 7.836, 5.606], [5.938, 1.315, 14.543], [8.855, 6.475, 11.367], [10.216, 6.874, 10.61], [2.089, 7.181, 12.292], [8.986, 5.031, 12.161], [8.948, 3.504, 11.394], [3.138, 2.28, 11.105], [9.007, 1.164, 9.852], [6.039, 9.91, 16.908], [4.376, 4.826, 8.381], [2.8, 5.867, 11.671], [7.806, 6.486, 10.158], [5.985, 4.788, 12.809], [1.066, 4.019, 9.727], [0.984, 4.418, 8.138], [3.317, 0.707, 10.699], [7.341, 1.356, 15.413], [9.368, 2.627, 7.631], [9.994, 3.732, 10.162], [7.318, 6.586, 5.476], [1.026, 5.926, 5.88], [5.529, 4.662, 6.021], [0.596, 1.345, 12.88], [4.17, 5.877, 20.482], [6.657, 0.631, 22.241], [4.17, 9.377, 20.483], [8.994, 2.3, 18.426], [6.699, 5.878, 20.284], [1.452, 5.873, 20.305], [7.377, 3.447, 17.64], [6.656, 4.129, 22.238], [3.857, 0.623, 22.302], [4.881, 0.741, 18.695], [9.097, 7.625, 22.304], [1.411, 4.124, 22.261], [6.657, 7.634, 22.234], [9.426, 2.37, 20.49], [2.299, 2.23, 12.499], [7.235, 9.107, 18.199], [4.226, 9.407, 17.696], [9.059, 5.3, 16.519], [2.607, 0.35, 17.905], [4.984, 5.614, 16.602], [6.699, 9.384, 20.28], [2.708, 5.874, 21.884], [4.969, 1.92, 15.712], [9.792, 7.304, 16.926], [9.035, 5.446, 14.413], [10.544, 0.622, 20.784], [0.334, 4.065, 16.695], [7.95, 9.375, 21.869], [0.988, 5.988, 16.986], [1.453, 9.375, 20.304], [7.045, 5.526, 15.055], [4.782, 3.242, 18.257], [2.708, 2.373, 21.884], [0.299, 9.011, 13.012], [10.541, 4.122, 20.787], [7.775, 7.147, 17.64], [7.949, 5.875, 21.871], [2.708, 9.374, 21.885], [9.426, 9.373, 20.488], [2.792, 7.939, 17.988], [10.206, 3.915, 18.666], [6.701, 2.373, 20.282], [3.096, 2.257, 18.532], [10.515, 7.836, 18.712], [10.452, 0.63, 18.72], [7.949, 2.372, 21.87], [3.857, 7.624, 22.301], [5.288, 4.127, 20.765], [6.072, 1.827, 17.393], [6.965, 5.396, 17.043], [1.454, 2.369, 20.302], [4.172, 2.376, 20.486], [1.075, 9.492, 18.162], [2.98, 6.1, 17.175], [2.964, 6.422, 15.273], [5.287, 7.628, 20.763], [5.289, 0.627, 20.764], [9.572, 2.451, 12.424], [1.412, 7.626, 22.262], [9.095, 4.122, 22.302], [9.803, 2.229, 16.653], [10.542, 7.625, 20.786], [2.996, 9.446, 13.491], [8.921, 9.26, 17.033], [5.444, 8.05, 18.626], [1.413, 0.626, 22.261], [9.099, 0.621, 22.303], [2.253, 3.682, 17.405], [9.427, 5.874, 20.492], [3.856, 4.126, 22.299], [7.71, 0.774, 18.192], [9.096, 0.336, 15.743], [0.207, 0.791, 14.649], [4.608, 2.99, 11.194], [3.467, 5.133, 12.932], [7.36, 3.276, 11.156], [4.879, 5.814, 14.277], [2.266, 9.122, 11.56], [1.592, 7.973, 14.522], [10.043, 7.042, 14.841], [3.804, 9.071, 15.79], [10.448, 4.165, 14.696]]}, "run_times": ["melt and quench of 2 cells with the learned potential PET-MAD, 64 runs (155 atoms): 2,494 to 3,785 s each on 4 vCPUs (AMD EPYC, Intel Xeon).", "r²SCAN relaxation in VASP, 128 runs (155 atoms): 905 to 5,719 s each on 16 vCPUs (AMD EPYC, Intel Xeon).", "HSE06 single point in VASP, 4 runs (155 atoms): 1,157 to 1,692 s each on 16 vCPUs (AMD EPYC, Intel Xeon)."]}